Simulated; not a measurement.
{"formula": "MgMnBr4", "space_group": "P2/m", "property": "relaxed structure and formation energy", "method": {"name": "r²SCAN+U+rVV10 (U = 1.7 eV on Mn)", "program": "dft", "known_error": "On oxides and halides with a U in our tests, it missed measured formation enthalpies by 0.03 eV per atom and volumes by 2% on average. Its competing phases and elements may have used any of our builds. Put on one zero, their energies agreed within 0.13 meV per atom in nine of ten, but about one magnetic run in fifty ended in another state."}, "notes": ["A learned potential took the relaxation's first steps, and DFT finished it. No distortion of lower symmetry was looked for, except any that an order of spins or orbitals brings, so the crystal may be unstable against one.", "The hull is built from a list of measured and predicted phases of these elements, in the same method. Most of those were relaxed by a learned potential and then loosely by DFT, which in a few left the potential's cell as it was.", "The energies of the metals with a U, and of O₂, F₂ and Cl₂, each have a shift that is fitted to measured formation enthalpies.", "A label such as Br1 counts that element's sites, in the structure's order.", "The formation energy is relative to hcp Mg, Mn's fitted energy and solid Br₂.", "Our list of phases has no other structure of this formula, so none was compared.", "Its gap is called direct or indirect in the zone of the magnetic cell, which is twice as large as the crystal's primitive cell and folds its bands.", "In our tests on five chlorides and bromides, the gap in r²SCAN with a U was up to 1.5 eV too narrow.", "r²SCAN+U+rVV10 can choose the wrong magnetic order, or give one to a crystal that really has none."], "structure": {"cell": {"a": 6.66, "b": 3.844, "c": 6.255, "beta": 90}, "sites": [["Mg", "1a", 0, 0, 0], ["Mn", "1e", 0.5, 0.5, 0], ["Br", "2m", 0.3311, 0, 0.242], ["Br", "2n", 0.1643, 0.5, 0.7596]], "relaxed_in": "r²SCAN+U+rVV10 (U = 1.7 eV on Mn)", "before_relaxation": {"source": "a calculated one from the Alexandria database", "space_group": "P2/m", "cell": {"a": 6.726, "b": 3.881, "c": 7.006, "beta": 90.2}, "sites": [["Mg", "1a", 0, 0, 0], ["Mn", "1e", 0.5, 0.5, 0], ["Br", "2m", 0.334, 0, 0.2156], ["Br", "2n", 0.1651, 0.5, 0.7846]]}}, "values": {"formation_energy_eV_per_atom": -1.484, "energy_above_hull_meV_per_atom": 0, "band_gap_eV": 3.8, "gap_is_direct": false, "least_direct_gap_eV": 3.82, "density_g_per_cm3": 4.14, "volume_Å3_per_atom": 26.69, "magnetic_order": "antiferromagnetic", "kind_of_order_is_decided_in_this_method": true, "net_moment_μB_per_formula_unit": 0.0, "dimensions_of_bonding": 2, "is_polar": false, "nearest_neighbours_Å": {"Mg–Br": 2.67, "Mn–Br": 2.69}, "neighbours": {"Mg": "6 Br (4 at 2.67 and 2 at 2.68 Å) [MgBr₆ octahedron]", "Mn": "6 Br at 2.69 Å [MnBr₆ octahedron]", "Br1": "1 Mg at 2.68 Å and 2 Mn at 2.69 Å", "Br2": "2 Mg at 2.67 Å and 1 Mn at 2.69 Å"}, "shortest_distances_of_other_pairs_Å": {"Mg–Mg": 3.84, "Mn–Mn": 3.84, "Mg–Mn": 3.84}, "lowest_mixture_of_other_formulas": [{"formula": "MgBr2", "space_group": "P-3m1", "share_of_atoms": 0.5, "formation_energy_eV_per_atom": -1.71, "structure_is_from": "the Materials Project"}, {"formula": "MnBr2", "space_group": "P-3m1", "share_of_atoms": 0.5, "formation_energy_eV_per_atom": -1.259, "structure_is_from": "the Materials Project"}], "energy_above_that_mixture_meV_per_atom": 0}, "notes_on_the_results": {"notes": ["Through its 6 Br, Mg shares edges with 2 Mg and 4 Mn. Through its 6 Br, Mn shares edges with 4 Mg and 2 Mn.", "The strongest bonds, judged by their lengths, form layers, and the shortest contact between those is Br–Br at 3.92 Å.", "Occupations of the d shells' natural orbitals, out of 1 for each spin, with U = 1.7 eV on Mn: Mn, majority 1.00 × 5 and minority 0.10 × 2, 0.02 × 3."]}, "run_times": {"relaxation_and_ground_state": ["The learned potential PET-OMat, first guess at the structure, which DFT may not use (6 atoms): 9 s on 4 vCPUs (AMD EPYC).", "r²SCAN+U+rVV10 single point, 13 runs (spin-polarised): from 7 s (6 atoms, 48 k-points, light settings) to 16 s (12 atoms, 24 k-points, light settings) on 4 vCPUs, summing to 2.2 min.", "r²SCAN+U+rVV10 single point, 3 runs (12 atoms, spin-polarised, light settings): from 6 s (60 k-points) to 6 s (48 k-points) on 16 vCPUs (AMD EPYC), summing to 18 s.", "r²SCAN+U+rVV10 relaxation, 4 runs (spin-polarised): from 9 s (6 atoms, 54 k-points, 3 steps) to 15 s (12 atoms, 112 k-points, 2 steps) on 16 vCPUs (AMD EPYC), summing to 46 s.", "r²SCAN+U+rVV10 single point with band energies, 2 runs (12 atoms, 112 k-points, spin-polarised): 10 s (bands at 22 k-points) and 19 s (bands at 92 k-points) on 16 vCPUs (AMD EPYC).", "Together these used 34 vCPU-minutes."]}}